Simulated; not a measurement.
{"formula": "LaY2Al", "space_group": "Amm2", "property": "Bader charges", "method": {"name": "r²SCAN, with Bader's analysis of the density", "program": "our DFT code", "known_error": "In our tests on over 100 crystals, our DFT code's and VASP's mean charges of an element differed by 0.01 e in the median, and by about 0.3 e at most, in perchlorates, where our DFT code's match a calculation with all the electrons."}, "notes": ["Sites are numbered by element in the order of the structure's list, and are given only where an element's atoms differ by 0.05 e or more.", "A Bader charge is not an oxidation state: in a salt it's usually smaller, and in an alloy it also counts how the atoms share the space.", "Our own script averages the atoms' charges, and gives any maximum of the density on a bond between two like atoms of a non-metal or metalloid to those atoms.", "Electrons between the atoms, as in an electride, count as an atom's unless the density has a maximum there."], "caution": "The crystal's structure or ground state is in some doubt; see the notes after the results.", "structure": {"cell": {"a": 5.372, "b": 6.942, "c": 12.246}, "sites": [["La", "4d", 0, 0.2198, 0], ["Y", "2a", 0, 0, 0.2405], ["Y", "2b", 0.5, 0, 0.5934], ["Y", "4e", 0.5, 0.2352, 0.8316], ["Al", "2a", 0, 0, 0.7471], ["Al", "2b", 0.5, 0, 0.0948]], "relaxed_in": "r²SCAN", "starting_structure": "a calculated one from the Alexandria database"}, "values": {"mean_charges_e": {"La": 0.34, "Y": 0.85, "Al": -2.04}, "charges_of_unlike_sites_e": {"Y1": 0.89, "Y2": 0.9, "Y3": 0.8, "Al1": -2.11, "Al2": -1.96}, "mean_basin_volumes_Å3": {"La": 29.9, "Y": 23.3, "Al": 37.5}}, "ground_state": {"method": "r²SCAN", "program": "our DFT code", "energy_above_hull_meV_per_atom": 53, "magnetic_order": "ferromagnetic", "kind_of_order_is_decided_in_this_method": false}, "notes_on_the_results": {"notes": ["The remaining notes are on the crystal's structure and ground state.", "Another structure of this formula, one from Alexandria in space group P4/mmm, lies 8 meV per atom below the crystal.", "The magnetic order is undecided, since the lowest states are too close to rank with confidence. DFT often gives a metal weak moments that the real one lacks, so this one's may not be real."]}, "run_times": {"this_property": ["Our DFT code, r²SCAN single point with Bader charges (8 atoms, 441 k-points, spin-polarised): 54 s on 16 vCPUs (Intel Xeon)."]}}